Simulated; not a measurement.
{"formula": "NaCuPuTeSe2", "space_group": "P2_1/m", "property": "relaxed structure and formation energy", "method": {"name": "r²SCAN+rVV10", "program": "dft", "known_error": "On compounds of Pa to Cm in our tests, with or without rVV10, it missed over 50 measured formation enthalpies by 0.07 to 0.08 eV per atom and 147 volumes by 2.2% on average."}, "notes": ["The values with spin–orbit coupling rest on a further run, with no atom moved and the spins started along c. All the others leave it out. With Pa to Cm we haven't tested the coupling's effect on the formation energy against measurement, and it can differ much between functionals and between programs.", "The hull is built from a list of measured and predicted phases of these elements, in the same method. Most of those were relaxed by a learned potential and then loosely by DFT, which in a few left the potential's cell as it was.", "In our tests the cohesive energies of 22 transition metals missed by 0.4 eV per atom on average, and a compound carries its elements' errors in proportion.", "In our tests the cohesive energies of Th to Cm missed by up to 1 eV per atom.", "The density takes Pu's mass number as 244.", "The states at the Fermi level are averaged over about 0.1 eV.", "A label such as Se1 counts that element's sites, in the structure's order.", "Our list of phases has no other structure of this formula, so none was compared.", "A partly filled 5f shell has several states in r²SCAN, and a calculation can end in one that is up to 0.1 eV per atom above the lowest, with another gap and another ranking of the magnetic orders. In our tests, r²SCAN's volumes for metals with moments on plutonium ran from 6% too small to 10% too large.", "The moments on plutonium are the spins alone, without the orbital moment, which opposes the spin and is usually as large or larger. The real moments on plutonium, and their order, may be quite different, and in many such metals they vanish. With five 5f electrons plutonium's real moment is about 1 μB at most, and with six it is zero, so a larger spin here doesn't mean a larger real moment.", "Plutonium has no stable isotope, so this crystal is radioactive.", "DFT can miss strong correlation in the 5f bands of plutonium, so the real states at the Fermi level may be quite different.", "r²SCAN+rVV10 can give a metal moments that are too large, or that the real one lacks, and can choose the wrong order."], "caution": "Some of these results are doubtful; see the notes after them.", "values": {"formation_energy_eV_per_atom": -1.149, "energy_above_hull_meV_per_atom": 50, "cohesive_energy_eV_per_atom": 3.96, "band_gap_eV": 0.0, "states_at_fermi_level_per_eV_per_atom": 0.44, "unenhanced_sommerfeld_coefficient_mJ_per_K2_per_mol_of_atoms": 1.05, "density_g_per_cm3": 6.62, "volume_Å3_per_atom": 25.76, "magnetic_order": "ferromagnetic", "kind_of_order_is_decided_in_this_method": false, "net_moment_μB_per_formula_unit": 4.27, "formation_energy_with_spin_orbit_eV_per_atom": -1.154, "band_gap_with_spin_orbit_eV": 0.0, "states_at_fermi_level_with_spin_orbit_per_eV_per_atom": 0.46, "dimensions_of_bonding": 3, "is_polar": false, "nearest_neighbours_Å": {"Cu–Se": 2.5, "Cu–Te": 2.62, "Pu–Se": 2.81, "Na–Se": 2.99}, "neighbours": {"Na": "5 Se (2 at 2.99, 2 at 3.00 and 1 at 3.39 Å) and 2 Te at 3.44 Å", "Cu": "1 Se at 2.50 Å, 3 Te (1 at 2.62 and 2 at 2.63 Å) and 2 Cu at 2.67 Å [CuSeTe₃ tetrahedron, angles 98 to 119°]", "Pu": "5 Se (2 at 2.81, 2 at 2.86 and 1 at 2.87 Å) and 1 Te at 3.04 Å [PuSe₅Te octahedron, angles 86 to 93°]", "Te": "3 Cu (1 at 2.62 and 2 at 2.63 Å), 1 Pu at 3.04 Å and 2 Na at 3.44 Å", "Se1": "1 Cu at 2.50 Å, 2 Pu at 2.81 Å and 3 Na (2 at 2.99 and 1 at 3.39 Å)", "Se2": "3 Pu (2 at 2.86 and 1 at 2.87 Å) and 2 Na at 3.00 Å"}, "shortest_distances_of_other_pairs_Å": {"Cu–Pu": 3.49, "Na–Cu": 3.77}, "lowest_mixture_of_other_formulas": [{"formula": "NaPuSe2", "space_group": "R-3m", "share_of_atoms": 0.667, "formation_energy_eV_per_atom": -1.763, "structure_is_by_analogy": true}, {"formula": "CuTe", "space_group": "Pmmn", "share_of_atoms": 0.333, "formation_energy_eV_per_atom": -0.069, "structure_is_from": "the Materials Project"}], "energy_above_that_mixture_meV_per_atom": 50}, "structure": {"cell": {"a": 8.224, "b": 4.068, "c": 9.485, "beta": 103.01}, "sites": [["Na", "2e", 0.184, 0.25, 0.2123], ["Cu", "2e", 0.0776, 0.25, 0.579], ["Pu", "2e", 0.675, 0.25, 0.1587], ["Te", "2e", 0.752, 0.25, 0.4875], ["Se", "2e", 0.0902, 0.25, 0.8452], ["Se", "2e", 0.5719, 0.25, 0.8483]], "relaxed_in": "r²SCAN+rVV10", "before_relaxation": {"source": "a calculated one from the Open Quantum Materials Database", "space_group": "P2_1/m", "cell": {"a": 8.02, "b": 4.078, "c": 9.908, "beta": 104.38}, "sites": [["Na", "2e", 0.2143, 0.25, 0.2497], ["Cu", "2e", 0.0765, 0.25, 0.5851], ["Pu", "2e", 0.6834, 0.25, 0.1537], ["Te", "2e", 0.74, 0.25, 0.4702], ["Se", "2e", 0.0735, 0.25, 0.8361], ["Se", "2e", 0.5686, 0.25, 0.8574]]}}, "notes_on_the_results": {"notes": ["DFT reaches this structure both by itself and after a learned potential has taken the relaxation's first steps. No distortion of lower symmetry was looked for, except any that an order of spins or orbitals brings, so the crystal may be unstable against one.", "Through its 2 Te and 5 Se, Na shares faces with 2 Na, edges with 2 Na, 3 Cu and 4 Pu, and corners with 3 Cu and 6 Pu. Through its 3 Te and 1 Se, Cu shares edges with 3 Na, 2 Cu and 2 Pu, and corners with 3 Na, 2 Cu (Cu–Te–Cu 102°) and 1 Pu. Through its 1 Te and 5 Se, Pu shares edges with 4 Na, 2 Cu and 4 Pu, and corners with 6 Na and 1 Cu.", "The formation energy is relative to bcc Na, fcc Cu, distorted δ-Pu (not its usual form, antiferromagnetic in r²SCAN+rVV10, unlike the real metal), trigonal Te and trigonal Se.", "The magnetic order is undecided, since an order that lay near or below parallel spins in rougher runs has no final run on this structure.", "A distortion to a lower symmetry strains the crystal by up to 0.8% and shifts atoms by up to 0.02 Å, which is averaged out in the structure that is given."]}, "run_times": {"relaxation_and_ground_state": ["The learned potential PET-OMat, first guess at the structure, which DFT may not use (12 atoms): 13 s on 4 vCPUs (Intel Xeon).", "r²SCAN+rVV10 single point, 2 runs (12 atoms, spin-polarised): 5.1 min (30 k-points) and 5.2 min (36 k-points) on 4 vCPUs (Intel Xeon).", "r²SCAN+rVV10 single point, 18 runs (spin-polarised): from 51 s (12 atoms, 100 k-points, light settings) to 9.7 min (24 atoms, 60 k-points, light settings) on 16 vCPUs, summing to 67 min.", "r²SCAN+rVV10 single point, 3 runs (spin-polarised): from 11 min (12 atoms, 288 k-points) to 38 min (48 atoms, 30 k-points, light settings) on 32 vCPUs (Intel Xeon), summing to 63 min.", "r²SCAN+rVV10 relaxation, 6 runs (spin-polarised): from 5.8 min (12 atoms, 120 k-points, 7 steps) to 86 min (24 atoms, 72 k-points, 11 steps) on 16 vCPUs (Intel Xeon), summing to 3.6 h.", "r²SCAN+rVV10 relaxation (24 atoms, 150 k-points, spin-polarised, 4 steps): 2.1 h on 32 vCPUs (Intel Xeon).", "r²SCAN+rVV10 relaxation, with its SCF unconverged (24 atoms, 150 k-points, spin-polarised): 42 min on 16 vCPUs (Intel Xeon).", "r²SCAN+rVV10 single point with band energies (12 atoms, 288 k-points, bands at 370 k-points, spin-polarised): 10 min on 16 vCPUs (Intel Xeon).", "r²SCAN+rVV10 single point with density of states (12 atoms, 72 k-points, 576-point k-mesh for the density of states, spin-polarised): 5.8 min on 16 vCPUs (Intel Xeon).", "r²SCAN+rVV10+SOC single point with density of states (12 atoms, 72 k-points, 576-point k-mesh for the density of states): 36 min on 16 vCPUs (Intel Xeon).", "Together these used 201 vCPU-hours."]}}